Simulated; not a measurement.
{"formula": "GaAl7O12", "space_group": "R-3", "property": "a calculation that gave no result", "of": {"calculation": "a search for hops in a learned potential", "settings": {"ion": "Al", "by": "vacancy"}}, "method": {"name": "a search for hops in a learned potential, for the crystal as relaxed in r²SCAN", "program": "UPET 0.3.1, and the DFT code"}, "notes": ["The remaining notes are on the crystal's structure and ground state.", "The gap in r²SCAN is typically 20 to 30% too narrow, by our tests."], "structure": {"cell": {"a": 9.575, "c": 13.056}, "sites": [["Ga", "6c", 0, 0, 0.1435], ["Al", "6c", 0, 0, 0.3511], ["Al", "18f", 0.0017, 0.5011, 0.1475], ["Al", "18f", 0.0024, 0.5004, 0.3514], ["O", "18f", 0.0005, 0.347, 0.7513], ["O", "18f", 0.0025, 0.1565, 0.2523], ["O", "18f", 0.0138, 0.179, 0.5833], ["O", "18f", 0.0139, 0.8276, 0.0815]], "relaxed_in": "r²SCAN", "starting_structure": "an ordered model of a disordered alloy, made by putting other elements into a structure from the Materials Project or the Crystallography Open Database and relaxing it with the learned potential PET-OMat"}, "ground_state": {"method": "r²SCAN", "program": "dft", "energy_above_hull_meV_per_atom": 8, "magnetic_order": "none"}, "notes_on_the_results": {"notes": ["No barrier is given for Al by vacancies, since the search in the learned potential failed to reach the saddle of a hop that may decide the barrier, and a second search, in PET-OMat, gave no sound path either. So DFT had no sound path to calculate. The search ran in the learned potential PET-MAD, in a supercell of 80 atoms that repeats every 9.6 Å, with the crystal's lattice held. The vacancy and its saddles were then relaxed again in a cell of 320 atoms (14.1 Å), whose energies are given. The potential has no notion of charge. The vacancy is split, with one Al between two empty sites, Al2 and Al2, that lie 3.85 Å apart (that Al has 6 O at 1.90 to 1.93 Å and 6 Al at 2.82 Å). It is 0.18 eV higher when split, with one Al between two empty sites, Al1 and Al1, that lie 3.89 Å apart (that Al has 6 O at 1.91 Å and 6 Al at 2.81 Å); 0.30 eV higher when split, with one Al between two empty sites, Al3 and Al3, that lie 3.88 Å apart (that Al has 6 O at 1.92 Å and 2 Ga at 2.83 Å); 0.83 eV higher at Al2; and 0.94 eV higher at Al3. Energies are counted from the vacancy's lowest form. The vacancy's lowest hops are one from the split form on Al2/Al2 to Al2, of 1.92 Å along c, with its saddle at 1.79 eV; one from the split form on Al3/Al3 to Al3, of 1.94 Å along c, at 2.05 eV; one from the split form on Al1/Al1 to Al1, of 1.94 Å along c, at 2.06 eV; one from Al2 to Al2, of 2.80 Å, at 2.14 eV; one from Al3 to Al1, of 2.78 Å, at 2.41 eV. Of 40 candidate hops, 25 were followed to a saddle, and 10 of those proved to be several hops in a row. As the potential relaxes them, without DFT, the hops that it followed to a saddle cross the crystal in all three directions at 2.14 eV, which is at best an upper limit. That figure doesn't count as a value. Halfway along, and roughly relaxed by the potential in the smaller cell, one hop whose saddle wasn't reached lies at 2.33 eV. The search broke down there, so that is no result. Its band had its highest image at 2.21 eV when given up, which is no result either. The search was then repeated with PET-OMat as the potential. As the potential relaxes them, without DFT, the hops that it followed to a saddle cross the crystal in all three directions at 2.20 eV, which is at best an upper limit. That figure doesn't count as a value. Halfway along, and roughly relaxed by the potential in the smaller cell, 3 hops whose saddles weren't reached lie at 1.93 eV, 2.14 eV and 2.97 eV. The search broke down there, so that is no result. Their bands had their highest images at 2.11 eV, 2.07 eV and 14.64 eV when given up, which is no result either. Every barrier, place, length and energy here, but the perfect crystal's, comes from structures that the learned potential relaxed and DFT didn't. Fixed settings of the search for hops, unless a run says otherwise: BFGS relaxes the defect's forms to 0.015 eV/Å or for 150 steps, whichever comes first. Each hop is first relaxed halfway along, in up to 5 of the roomiest ways past the atoms in between. Only hops that may bear on a barrier, and a few more, get a band, by one of those ways. Another way gets one only if its middle lies below that band's top, so a lower way can be missed. A band starts with 5 to 9 images between its ends, and has springs of 1 eV/Å² and the improved tangent. FIRE moves it to 0.3 eV/Å or for 25 steps, and then, with its top image climbing and looser limits for the others, to 0.04 eV/Å or for 80 steps. A band that passes a resting place is split there. A top image that hasn't settled is then moved on its own, by BFGS. A hop is given up if its ends relax to other places, if over 0.12 eV/Å is left on its top image, or if an atom jumps over 2.2 Å between images. In a larger cell BFGS relaxes each form and saddle to 0.01 eV/Å or for 110 steps, with a saddle kept from moving along its band. Any band still running 120 minutes into the search is stopped, and so is any relaxation at 180 minutes. Within one search, any second potential only recalculates the energies, with no atom moved, and its figures aren't given here."]}, "run_times": {"this_calculation": ["The learned potential PET-MAD, relaxations and nudged elastic bands for a vacancy's hops, then single points of the smaller cell in PET-OMat (79 atoms, at least 25 paths, minima and saddles relaxed again with 319 atoms): 77 min on 16 vCPUs (AMD EPYC).", "The learned potential PET-OMat, relaxations and nudged elastic bands for a vacancy's hops, then single points of the smaller cell in PET-MAD (79 atoms, at least 24 paths, minima and saddles relaxed again with 319 atoms): 74 min on 16 vCPUs (AMD EPYC).", "Together these used 40 vCPU-hours."]}}